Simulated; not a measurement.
{"formula": "Na3As", "space_group": "P6_3/mmc", "property": "surface energy and band edges", "of": {"face": "(1 0 -1 0)", "termination": "half a plane of Na, with Na2As at 1.46 Å beneath it as cut"}, "method": {"name": "r²SCAN on a slab, with HSE06 for the band edges that are marked so", "program": "dft", "known_error": "In our tests on ten faces, ionisation energies were on average 0.4 eV off in HSE06 and 0.8 in r²SCAN, and up to 1.1 and 1.7 too low (MgO), and seven faces' affinities 0.3 and 0.4 eV off on average, and up to 0.9 and 1.2; the surface energy is untested."}, "notes": ["The cut leaves half of one plane on each side, and a face that ends in a whole plane can have very different values.", "The cut breaks 13.3 Na–As (2.91 to 3.28 Å) bonds per nm², for the two new faces together.", "The slab is bare and stoichiometric. A learned potential (PET-OMat) chose its cut and starting positions, from which r²SCAN relaxed it, with its middle held. A reconstruction may have been missed."], "values": {"surface_energy_J_per_m2": 0.35, "ionisation_energy_eV": 2.78, "electron_affinity_eV": 2.1, "ionisation_energy_hse06_eV": 2.95, "electron_affinity_hse06_eV": 2.2, "gap_at_face_eV": 0.68, "tensile_surface_stress_averaged_over_directions_N_per_m": 0.6, "outer_atoms_move_out_from_slab_middle_A": {"Na": -0.07}}, "structure": {"cell": {"a": 5.04, "c": 8.976}, "sites": [["Na", "2b", 0, 0, 0.25], ["Na", "4f", "1/3", "2/3", 0.5808], ["As", "2c", "1/3", "2/3", 0.25]], "relaxed_in": "r²SCAN", "starting_structure": "a calculated one from the Materials Project", "slab": {"atoms": 40, "thickness_A": 21.8, "surface_cell": {"a": 5.04, "b": 8.98, "gamma": 90.0}}}, "ground_state": {"method": "r²SCAN", "program": "dft", "energy_above_hull_meV_per_atom": 0, "magnetic_order": "none"}, "notes_on_the_results": {"notes": ["The remaining notes are on the crystal's structure and ground state.", "At its size, the gap in r²SCAN is typically 20 to 40% too narrow, by our tests, and can be under half the real one."]}, "run_times": {"this_property": ["The learned potential PET-OMat, first guess at the structure, which DFT may not use (8 atoms): 10 s on 4 vCPUs (Intel Xeon).", "The learned potential PET-OMat, screening and relaxations of candidate slabs, 3 runs (at most 128 atoms): from 22 s (1 face) to 4.8 min (13 faces) on 16 vCPUs, summing to 6.0 min.", "r²SCAN relaxation in a fixed cell, 6 runs (cell with vacuum): from 10 s (16 atoms, 25 k-points, 3 steps) to 72 s (40 atoms, 15 k-points, 5 steps) on 16 vCPUs (Intel Xeon), summing to 3.3 min.", "r²SCAN single point, 9 runs: from 9 s (8 atoms, 144 k-points) to 52 s (24 atoms, 24 k-points, cell with vacuum) on 4 vCPUs (Intel Xeon), summing to 4.4 min.", "r²SCAN single point, 3 runs (cell with vacuum): from 13 s (24 atoms, 18 k-points) to 58 s (40 atoms, 24 k-points) on 16 vCPUs (Intel Xeon), summing to 2.0 min.", "r²SCAN single point with band energies, 3 runs (cell with vacuum): from 9 s (24 atoms, 36 k-points, bands at 12 k-points) to 1.7 min (40 atoms, 18 k-points, bands at 18 k-points) on 16 vCPUs (Intel Xeon), summing to 3.3 min.", "r²SCAN single point with band energies, 2 runs (8 atoms, bands at 1 k-point): 5 s (144 k-points) and 7 s (81 k-points) on 4 vCPUs (Intel Xeon).", "HSE06 single point with band energies (8 atoms, 81 k-points, bands at 1 k-point): 15 s on 16 vCPUs (Intel Xeon).", "HSE06 single point, 3 runs (cell with vacuum): from 32 s (16 atoms, 16 k-points) to 1.8 min (24 atoms, 8 k-points) on 16 vCPUs (Intel Xeon), summing to 3.8 min.", "Together these used 5.3 vCPU-hours.", "These runs were for 3 cuts of its faces together."]}}